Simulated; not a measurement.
{"formula": "TiNbGe2As2", "space_group": "P4mm", "property": "Bader charges", "method": {"name": "r²SCAN, with Bader's analysis of the density", "program": "our DFT code", "known_error": "In our tests on over 100 crystals, our DFT code's and VASP's mean charges of an element differed by 0.01 e in the median, and by about 0.3 e at most, in perchlorates, where our DFT code's match a calculation with all the electrons."}, "notes": ["Sites are numbered by element in the order of the structure's list, and are given only where an element's atoms differ by 0.05 e or more.", "A Bader charge is not an oxidation state: in a salt it's usually smaller, and in an alloy it also counts how the atoms share the space.", "Our own script averages the atoms' charges, and gives any maximum of the density on a bond between two like atoms of a non-metal or metalloid to those atoms.", "Electrons between the atoms, as in an electride, count as an atom's unless the density has a maximum there."], "structure": {"cell": {"a": 3.564, "c": 7.929}, "sites": [["Ti", "1a", 0, 0, 0], ["Nb", "1b", 0.5, 0.5, 0.4717], ["Ge", "2c", 0.5, 0, 0.7373], ["As", "1a", 0, 0, 0.3409], ["As", "1b", 0.5, 0.5, 0.1199]], "relaxed_in": "r²SCAN", "starting_structure": "a calculated one from the Open Quantum Materials Database"}, "values": {"mean_charges_e": {"Ti": 1.42, "Nb": 1.23, "Ge": -0.47, "As": -0.86}, "charges_of_unlike_sites_e": {"As1": -0.82, "As2": -0.9}, "mean_basin_volumes_Å3": {"Ti": 10.2, "Nb": 14.0, "Ge": 17.2, "As": 21.0}}, "ground_state": {"method": "r²SCAN", "program": "our DFT code", "energy_above_hull_meV_per_atom": 61, "magnetic_order": "none"}, "run_times": {"this_property": ["Our DFT code, r²SCAN single point with Bader charges (6 atoms, 968 k-points): 27 s on 4 vCPUs (AMD EPYC)."]}}